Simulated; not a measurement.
{"formula": "Ta2Ni2Ru", "space_group": "P4/mbm", "property": "electric field gradients and quadrupole couplings", "method": {"name": "r²SCAN", "program": "our DFT code", "known_error": "In our tests on 74 crystals, 83 quadrupole couplings of various elements lay typically 10% from the measured ones, and within 25% four times in five, though small ones can be far off."}, "notes": ["The gradients are for atoms at rest. Vzz is the tensor's principal value of largest size. A coupling is the size of eQVzz/h, for the isotope's tabulated quadrupole moment Q (Stone, IAEA, INDC(NDS)-0833, 2021).", "Spin–orbit coupling is left out, which can move the gradients at and beside Ta. In our tests it moved some heavy elements' by next to nothing, and Bi's in Bi₂Se₃ by over half.", "The gradient at Ni is less sure than the known error says. In our repeats of gradients over 0.3 × 10²¹ V/m² that passed our other checks, our DFT code's and VASP's sizes differed by over a quarter at 17 of 48 sites of Ni and 12 of 44 of Ir, against 4% of all others."], "caution": "Some of these results are doubtful; see the notes after them.", "values": {"sites": {"Ta": {"Vzz_1e21_V_per_m2": 1.87, "asymmetry": 0.39, "isotope": "181Ta", "quadrupole_coupling_size_MHz": 143, "highest_NQR_line_MHz": 30.2}, "Ni": {"Vzz_1e21_V_per_m2": 8.44, "asymmetry": 0.46, "Vzz_axis": "along c", "isotope": "61Ni", "quadrupole_coupling_size_MHz": 33.1, "highest_NQR_line_MHz": 17.1}, "Ru": {"Vzz_1e21_V_per_m2": 4.95, "asymmetry": 0.0, "isotope": "101Ru", "quadrupole_coupling_size_MHz": 55.0, "highest_NQR_line_MHz": 16.5}}}, "structure": {"cell": {"a": 6.716, "c": 3.101}, "sites": [["Ta", "4g", 0.1807, 0.6807, 0], ["Ni", "4h", 0.3779, 0.8779, 0.5], ["Ru", "2b", 0, 0, 0.5]], "relaxed_in": "r²SCAN", "starting_structure": "a calculated one from the Alexandria database"}, "ground_state": {"method": "r²SCAN", "program": "our DFT code", "energy_above_hull_meV_per_atom": 83, "magnetic_order": "none"}, "notes_on_the_results": {"notes": ["By Löwdin's projections, Ni's d orbitals hold 8.74 electrons, and dxy + dx²−y² − (dxz + dyz)/2 − dz² is +0.04, with z along the axis of Vzz. These counts move charge from anions to cations, so they compare only between sites with like neighbours, and to about 0.03 electron. A positive imbalance makes Vzz more positive, but uneven p orbitals, which aren't counted, often outweigh it.", "At Ta and Ru, a coarser mesh of k-points may change the gradient by up to a quarter, or by 0.04 × 10²¹ V/m² where it is small."]}, "run_times": {"this_property": ["Our DFT code, r²SCAN single point with electric field gradients (10 atoms, 2,754 k-points): 29 s on 16 vCPUs (Intel Xeon).", "Our DFT code, r²SCAN single point with electric field gradients (10 atoms, 1,280 k-points): 65 s on 4 vCPUs (Intel Xeon).", "Our DFT code, r²SCAN single point (10 atoms, 648 k-points): 34 s on 4 vCPUs (Intel Xeon).", "Together these used 14 vCPU-minutes."]}}